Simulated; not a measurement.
{"formula": "K5ZnO2Te", "space_group": "P4/mmm", "property": "band gap", "method": {"name": "HSE06, without phonons or spin–orbit coupling", "program": "dft", "known_error": "In our tests HSE06 left no gap in two magnets that are measured to have one of about 1 eV or more."}, "notes": ["The calculation keeps the crystal's symmetry, so it could miss a gap that needs orbitals or charges to order, or atoms to pair.", "The remaining notes are on the crystal's structure and ground state.", "r²SCAN+rVV10 can give a metal moments that are too large, or that the real one lacks, and can choose the wrong order."], "caution": "The crystal's structure or ground state is in some doubt; see the notes after the results.", "values": {"band_gap_eV": 0.0}, "structure": {"cell": {"a": 5.362, "c": 9.095}, "sites": [["K", "1a", 0, 0, 0], ["K", "4i", 0, 0.5, 0.2658], ["Zn", "1b", 0, 0, 0.5], ["O", "2g", 0, 0, 0.3046], ["Te", "1c", 0.5, 0.5, 0]], "relaxed_in": "r²SCAN+rVV10", "starting_structure": "a calculated one from the Alexandria database"}, "ground_state": {"method": "r²SCAN+rVV10", "program": "dft", "energy_above_hull_meV_per_atom": 22, "band_gap_eV": 0.0, "band_gap_with_spin_orbit_eV": 0.0, "magnetic_order": "ferromagnetic", "kind_of_order_is_decided_in_this_method": false}, "notes_on_the_results": {"notes": ["Neither spin has a gap at the Fermi level in HSE06.", "The remaining notes are on the crystal's structure and ground state.", "The magnetic order is undecided, since no order with opposed spins was tried."]}, "run_times": {"this_property": ["HSE06 single point with band energies (9 atoms, 75 k-points, bands at 2 k-points, spin-polarised): 24 s on 16 vCPUs (AMD EPYC)."]}}